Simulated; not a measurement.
{"step": "Ti(N(CH3)2)3Cp(NH)* → Ti(N(CH3)2)2Cp(NH)* + N(CH3)2*", "abbreviations": {"Cp": "cyclopentadienyl, C5H5"}, "face": "TiN(100)", "about": "Part of a network of reactions for the thermal atomic layer deposition of TiN on itself. The slab was cut from the crystal at rev-vdW-DF2's lattice (a = 4.230 Å), and is 6.4 Å thick, with its lowest 50% of atoms held and N and Ti outermost. In rev-vdW-DF2 it had the lowest surface energy of 6 endings with the film's own formula, of 6 low-index faces that aren't polar, each in its smallest cell. In rev-vdW-DF2's tests of this slab with Cl, CO and an adatom, a finer k-mesh than the energies' moved an energy of adsorption by up to 0.03 eV (1.4%), a wider cell (where the site was the same) by 0.010 eV (0.5%), and more held layers by 0.12 eV (6.2%), where the percentages are of those energies' mean size. Its low work function can bring the program's warning of density in the vacuum, but 7.5 Å more vacuum moved the energies of NH₃, NH₂ and Br by under 0.001 eV (0.1% of their binding). Vibrations are taken on a rigid slab, so by the reduced mass the stretch of a bond to one of its N, other than H's, can be a quarter or more too low.", "method": "Plane-wave PAW DFT in our DFT code. rev-vdW-DF2 made the structures and vibrations, from starts that learned potentials proposed, and r²SCAN+rVV10, optB88-vdW and RPBE are single points on those structures. optB88-vdW is close kin to rev-vdW-DF2, so their agreement shows little, and RPBE has no dispersion, so it binds large fragments too weakly. A star marks what is adsorbed. Each fragment is alone in its cell on a clean face, where a film that grows is crowded and rough. Energies are electronic, with no zero-point energy unless they say so. The slab is Ti60N60, with its lowest 60 atoms held, in a cell of 1.34 nm² by 27.5 Å, with a dipole correction. Its k-mesh is 2×2 shifted for structures and 2×2 shifted for energies, which are extrapolated from a Gaussian smearing of 0.2 eV. Each energy had a search for lower electronic states. rev-vdW-DF2's also tested for a magnet, and the other methods have spin only where it found one. Wavenumbers are with the slab held still, so by the reduced mass the stretch of a bond to one of its atoms is too low, by up to about half where that atom is much the lighter. Reactants and products are each at their lowest found, and apart, from runs that aren't among those timed here. Atoms count as bonded within 1.22 times the sum of their covalent radii plus 0.1 Å, and hollows of different stacking aren't told apart.", "search": "The learned potential PET-MAD began 18 scans and 40 guesses with the bonds half made, and refined the lowest, which it also tried at 24 other places. Another learned potential climbed from 32 copies of the lowest tops. DFT tried 1 of the lowest paths, and a lower one may exist. Moves between sites and conformers are taken to be faster than the step. One calculator jumped between all these structures, which is the likely cause of any warning on its trajectory's energy.", "known_errors": ["Against 15 barriers of small molecules on Ru, Rh, Ir and NiAl, derived from measurements (three are those of functionals that match molecular beams, one of them RPBE), the mean absolute error was 0.41 eV (46% of the mean size) in rev-vdW-DF2, 0.50 (55%) in r²SCAN+rVV10, 0.35 (39%) in optB88-vdW and 0.16 (18%) in RPBE. On average rev-vdW-DF2 put the 7 from the gas 0.56 eV (77%) too low, the 5 splittings on the surface 0.29 eV (31%) too low and the 3 recombinations 0.28 eV (22%) too high. In rev-vdW-DF2, 29 differences between them of over 0.2 eV (0.87 on average) were 58% off, and 86% had the right sign. So rev-vdW-DF2 missed our pass mark (0.2 eV and 25%, with differences under 50% off and 85% right in sign). RPBE met it. Trends between faces are barely tested. No measured case had a halogen, a precursor or a large ligand, or was on Mo or a silicide.", "In all 26 whole reactions that were checked against tabulated enthalpies (of metal halides, carbonyls and RuO₄), all four methods put the way from the gaseous precursor to the film too far uphill, by a mean 1.6 to 1.9 eV a molecule (47% to 57% of the mean size). Their spread doesn't show this error, and how it's shared among the steps is unknown.", "A random 162 steps were searched again on PET-MAD alone, about three times as hard and from another seed. In rev-vdW-DF2 its top was over 0.1 eV lower (about 14% of a typical barrier) in 24, and that much higher in 11. Only 10 of the lower ones were converged saddles that lead to the products, and those were at most 0.5 eV lower.", "As a test of the program alone, VASP made r²SCAN+rVV10 single points on the same structures for 1099 steps of smaller fragments without spin. Its barriers differed from our DFT code's by a mean 0.004 eV (0.6% of their mean size), and by at most 0.03."], "outcome": "The top is a saddle that was converged on DFT's forces, with a negative curvature along its mode. DFT relaxations from its two sides gave the structures before and after it. Those could stop at 0.05 eV/Å, so either may be a shelf and no true minimum.", "top_above_the_reactants_eV": {"rev-vdW-DF2": 0.02, "r²SCAN+rVV10": 0.03, "optB88-vdW": 0.02, "RPBE": -0.06, "range": "0.09 eV, of values near zero (0.01 eV without RPBE)"}, "reaction_energy_eV": {"rev-vdW-DF2": -1.35, "r²SCAN+rVV10": -1.39, "optB88-vdW": -1.35, "RPBE": -1.3, "range": "0.09 eV, 7% of their mean size (0.04 eV without RPBE)", "signs": "agree"}, "rates": {"about": "By transition-state theory, at kT/h over the highest in free energy of the top and the two sides, with no tunnelling, diffusion or count of equivalent paths. Where two fragments meet, a constant is per site, and is to be multiplied by both coverages. The adsorbate's atoms vibrate harmonically on a rigid slab, with imaginary modes and those under 50 cm⁻¹ raised to that, which understates the entropy of what is loosely bound.", "°C": [200, 300, 400], "forward": {"rev-vdW-DF2_zero_point_change_to_the_top_eV": -0.02, "rev-vdW-DF2_prefactor_over_the_top_at_300_°C_per_s": "3.7e+12", "log10_rate_constant_per_s": {"rev-vdW-DF2": [12.6, 12.6, 12.6], "r²SCAN+rVV10": [12.5, 12.5, 12.6], "optB88-vdW": [12.6, 12.6, 12.6], "RPBE": [13.0, 13.1, 13.1], "range": [0.5, 0.6, 0.5], "range_without_RPBE": [0.1, 0.1, 0.0]}}, "backward": {"rev-vdW-DF2_zero_point_change_to_the_top_eV": 0.1, "rev-vdW-DF2_prefactor_over_the_top_at_300_°C_per_s": "1.9e+11", "log10_rate_constant_per_s": {"rev-vdW-DF2": [-4.2, -1.6, 0.3], "r²SCAN+rVV10": [-4.7, -2.0, -0.1], "optB88-vdW": [-4.3, -1.6, 0.2], "RPBE": [-3.3, -0.7, 1.1], "range": [1.4, 1.3, 1.2], "range_without_RPBE": [0.5, 0.4, 0.4]}}}, "in_rev-vdW-DF2": {"apart": {"Ti(N(CH3)2)3Cp(NH)*": "N to 1 Ti (×3); C to 1 Ti; H to 1 Ti", "Ti(N(CH3)2)2Cp(NH)*": "Ti to 1 N and 4 Ti; N to 1 Ti (×3)", "N(CH3)2*": "N to 1 Ti"}, "along_the_path": {"before": {"eV_against_the_top_on_the_structures_mesh": -0.02, "parting_Ti1–N15_Å": 2.4, "bonded": "N to 1 Ti (×3); C to 1 Ti; H to 1 Ti"}, "top": {"eV_against_the_top_on_the_structures_mesh": 0.0, "parting_Ti1–N15_Å": 2.72, "bonded": "N to 1 Ti (×3); H to 1 Ti"}, "after": {"eV_against_the_top_on_the_structures_mesh": -0.27, "parting_Ti1–N15_Å": 3.92, "bonded": "N to 1 Ti (×2)"}}, "at_the_top": {"bonds_to_the_slab_Å": {"N6–Ti(s)": [2.52], "N15–Ti(s)": [2.18], "H22–Ti(s)": [2.13], "N39–Ti(s)": [1.95]}, "own_bonds_Å": {"Ti1–N6": 2.22, "C2–N6": 1.47, "N6–C7": 1.47, "C11–N15": 1.45, "N15–C16": 1.46, "Ti1–N24": 2.04, "C20–N24": 1.43, "N24–C25": 1.45, "Ti1–C29": 2.42, "Ti1–C31": 2.43, "C29–C31": 1.42, "Ti1–C33": 2.42, "C31–C33": 1.41, "Ti1–C35": 2.38, "C33–C35": 1.42, "Ti1–C37": 2.39, "C29–C37": 1.42, "C35–C37": 1.42, "Ti1–N39": 1.95}, "bader_charge_e": -1.17, "bader_charges_e": {"Ti1": 1.91, "C2": 0.31, "N6": -1.09, "C7": 0.31, "C11": 0.32, "N15": -1.08, "C16": 0.32, "C20": 0.3, "N24": -1.08, "C25": 0.35, "C29": -0.12, "C31": -0.13, "C33": -0.11, "C35": -0.15, "C37": -0.12, "N39": -1.24}, "work_function_eV": {"clean": 3.18, "with_it": 3.19}, "d_band_centre_of_the_bonded_atoms_when_clean_eV": 0.79, "largest_move_of_a_slab_atom_Å": 0.27, "wavenumbers_cm-1": "59i 60 69 78 109 112 115 134 154 158 173 191 202 211 216 228 236 246 253 260 266 273 281 290 295 306 327 345 363 375 380 390 409 428 444 448 486 489 538 595 596 636 787 796 804 813 835 837 883 890 898 901 959 1008 1016 1018 1024 1033 1048 1048 1064 1067 1076 1085 1090 1099 1110 1114 1139 1150 1181 1183 1214 1257 1338 1341 1345 1372 1375 1379 1388 1397 1409 1410 1416 1422 1426 1433 1437 1441 1443 1449 1453 1455 1461 1531 2645 2738 2751 2751 2797 2826 2834 2859 2867 2875 2877 2890 2909 3014 3037 3041 3046 3060 3132 3134 3149 3158 3177 3383", "structure_Å": "Ti1 0.00 0.00 3.32; C2 0.69 2.94 2.66; H3 1.27 3.71 2.10; H4 0.72 3.30 3.71; H5 -0.35 2.93 2.33; N6 1.30 1.61 2.51; C7 2.65 1.73 3.08; H8 2.62 1.98 4.16; H9 3.21 2.55 2.58; H10 3.23 0.81 2.97; C11 -2.37 -2.33 2.64; H12 -2.92 -3.20 2.16; H13 -2.50 -2.51 3.73; H14 -2.87 -1.39 2.37; N15 -0.97 -2.30 2.25; C16 -0.34 -3.49 2.82; H17 -0.83 -4.43 2.45; H18 -0.44 -3.52 3.93; H19 0.72 -3.53 2.58; C20 2.54 -1.44 2.51; H21 2.45 -2.45 2.04; H22 2.45 -0.62 1.78; H23 3.59 -1.40 2.86; N24 1.59 -1.25 3.57; C25 1.98 -2.15 4.64; H26 1.20 -2.28 5.40; H27 2.21 -3.16 4.25; H28 2.90 -1.80 5.15; C29 -1.31 1.40 4.79; H30 -1.81 2.27 4.38; C31 0.00 1.36 5.32; H32 0.68 2.21 5.42; C33 0.28 0.04 5.72; H34 1.22 -0.29 6.15; C35 -0.84 -0.76 5.41; H36 -0.94 -1.83 5.56; C37 -1.83 0.09 4.85; H38 -2.81 -0.23 4.49; N39 -1.34 0.65 2.07; H40 -2.18 1.09 2.45; Ti(s) 1.47 1.40 0.00; Ti(s) -0.71 -2.23 0.09; Ti(s) 2.21 -1.53 -0.14; Ti(s) -1.41 0.66 0.12"}}, "notes": ["Whatever has over nine atoms other than H is in a wider cell than the rest. Each energy is taken against its own cell's clean slab.", "In RPBE the top lies below the reactants or the products, so the barrier is only the rise to the higher of those."], "run_times": ["a search for a fragment's poses with the learned potential PET-MAD (160 atoms): 2,345 s on 16 vCPUs (Intel Xeon).", "a search for a step's saddles with the learned potential PET-MAD (160 atoms): 1,388 s on 16 vCPUs (AMD EPYC).", "rev-vdW-DF2 search for a saddle and its ends in our DFT code, with the learned potential PET-MAD choosing the steps (160 atoms): 714 s on 16 vCPUs (AMD EPYC).", "rev-vdW-DF2 relaxation of a slab in our DFT code (120 atoms): 53 s on 16 vCPUs (AMD EPYC).", "rev-vdW-DF2 single point on a slab in our DFT code, with a search for lower electronic states, 3 runs (120 to 160 atoms): 42 to 694 s each on 16 vCPUs (AMD EPYC).", "r²SCAN+rVV10 single point on a slab in our DFT code, with a search for lower electronic states, 2 runs (120 to 160 atoms): 289 to 413 s each on 16 vCPUs (AMD EPYC, Intel Xeon).", "optB88-vdW single point on a slab in our DFT code, with a search for lower electronic states, 2 runs (120 to 160 atoms): 58 to 154 s each on 16 vCPUs (AMD EPYC, Intel Xeon).", "RPBE single point on a slab in our DFT code, with a search for lower electronic states, 2 runs (120 to 160 atoms): 42 to 47 s each on 16 vCPUs (AMD EPYC).", "searches for saddles and their ends with a learned potential, and not DFT (160 atoms): 35 s on one shared H100.", "rev-vdW-DF2 force constants of an adsorbate by finite differences in our DFT code, 7 runs (160 atoms): 758 to 4,911 s each on 16 vCPUs (AMD EPYC, Intel Xeon)."]}